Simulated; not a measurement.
{"formula": "Sr4BiAt5", "space_group": "C2/m", "property": "Bader charges", "method": {"name": "r²SCAN+rVV10, with Bader's analysis of the density", "program": "our DFT code", "known_error": "In our tests on over 100 crystals, our DFT code's and VASP's mean charges of an element differed by 0.01 e in the median, and by about 0.3 e at most, in perchlorates, where our DFT code's match a calculation with all the electrons."}, "notes": ["A Bader charge is not an oxidation state: in a salt it's usually smaller, and in an alloy it also counts how the atoms share the space.", "Our own script averages the atoms' charges, and gives any maximum of the density on a bond between two like atoms of a non-metal or metalloid to those atoms.", "The values leave out spin–orbit coupling.", "The remaining notes are on the crystal's structure and ground state.", "Nearly all the compounds of At from which the hull is built are copies of like elements' compounds, so a missing competing phase is likelier than usual.", "Spin–orbit coupling, left out unless a result names it, is strong in At. In our r²SCAN tests it raised four astatides' formation energies by 0.2 eV per At atom, lowered KAtF₄'s by as much, and narrowed the astatides' gaps by up to 0.9 eV.", "The ground state's two gaps alone don't show whether spin–orbit coupling has inverted the bands.", "Without spin–orbit coupling, the gap in r²SCAN+rVV10 of a compound of Pb, Bi or Po can be far wider than the real one, as it is in PbTe and Bi₂Te₃.", "With spin–orbit coupling a gap in r²SCAN+rVV10 is usually too narrow, unless the bands are inverted, so it needn't be nearer the real one than the gap without."], "values": {"mean_charges_e": {"Sr": 1.47, "Bi": -1.96, "At": -0.78}, "mean_basin_volumes_Å3": {"Sr": 21.5, "Bi": 59.2, "At": 61.7}}, "structure": {"cell": {"a": 20.919, "b": 4.825, "c": 9.449, "beta": 105.16}, "sites": [["Sr", "4i", 0.1621, 0, 0.0951], ["Sr", "4i", 0.4946, 0, 0.7604], ["Bi", "2a", 0, 0, 0], ["At", "2c", 0, 0, 0.5], ["At", "4i", 0.3261, 0, 0.6499], ["At", "4i", 0.3322, 0, 0.1652]], "relaxed_in": "r²SCAN+rVV10", "starting_structure": "a guess, made by putting other elements into another crystal's structure, with its cell estimated from like compounds, by learned potentials and a fit to DFT's volumes"}, "ground_state": {"method": "r²SCAN+rVV10", "program": "our DFT code", "energy_above_hull_meV_per_atom": 0, "magnetic_order": "none"}, "run_times": {"this_property": ["Our DFT code, r²SCAN+rVV10 single point with Bader charges (10 atoms, 96 k-points): 25 s on 16 vCPUs (Intel Xeon)."]}}